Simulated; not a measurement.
{"formula": "SnTa2O6", "space_group": "C2/m", "property": "band gap", "method": {"name": "HSE06, without phonons or spin–orbit coupling, but for the values that name the coupling", "program": "dft", "known_error": "In our tests on 25 oxides of early transition metals to which it gave 2 to 4 eV, HSE06 missed the measured gap, mostly an edge of absorption, by 0.4 eV on average, and was usually too wide."}, "notes": ["HSE06's band edges were sought on its k-mesh, at points where the ground state's bands lie at or near their edges, and where its own levels pointed to a narrower gap. So a place that symmetry doesn't fix is usually taken from those bands, and is only rough.", "The change that spin–orbit coupling makes to the gap is from HSE06 made self-consistent with it.", "Coordinates of k are in the reciprocal axes of the conventional cell."], "values": {"band_gap_eV": 3.25, "gap_type": "indirect", "valence_top_at": "near k = (0, 0.39, 0.5)", "conduction_bottom_at": "zone-boundary point k = (1, 0, −0.5)", "least_direct_gap_eV": 3.77, "least_direct_gap_at": "near k = (0, 0.39, 0.5)", "band_gap_with_spin_orbit_eV": 3.22, "least_direct_gap_with_spin_orbit_eV": 3.71}, "structure": {"cell": {"a": 9.992, "b": 3.847, "c": 7.475, "beta": 114.89}, "sites": [["Sn", "2a", 0, 0, 0], ["Ta", "4i", 0.1765, 0, 0.6187], ["O", "4i", 0.0126, 0, 0.6768], ["O", "4i", 0.3002, 0, 0.4361], ["O", "4i", 0.3273, 0, 0.8654]], "relaxed_in": "r²SCAN", "starting_structure": "a calculated one from the Open Quantum Materials Database"}, "ground_state": {"method": "r²SCAN", "program": "dft", "energy_above_hull_meV_per_atom": 108, "band_gap_eV": 2.5, "band_gap_with_spin_orbit_eV": 2.47, "magnetic_order": "none"}, "notes_on_the_results": {"notes": ["The remaining notes are on the crystal's structure and ground state.", "The crystal lies 108 meV per atom above another structure of this formula, one from the Materials Project in space group C2/c."]}, "run_times": {"this_property": ["HSE06 single point with band energies, 2 runs (9 atoms): 9 s (30 k-points, bands at 2 k-points) and 20 s (81 k-points, bands at 8 k-points) on 16 vCPUs (AMD EPYC).", "HSE06+SOC single point with band energies (9 atoms, 30 k-points, bands at 2 k-points): 53 s on 16 vCPUs (AMD EPYC).", "Together these used 22 vCPU-minutes."]}}